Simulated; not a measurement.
{"formula": "PdSnBi", "space_group": "F-43m", "property": "relaxed structure and formation energy", "method": {"name": "r²SCAN+rVV10", "program": "dft"}, "notes": ["A learned potential took the relaxation's first steps, and DFT finished it. No distortion of lower symmetry was looked for, except any that an order of spins or orbitals brings, so the crystal may be unstable against one.", "The values with spin–orbit coupling rest on a further run, with no atom moved. All the others leave it out. In our tests on four compounds of Pb, formation energies lay 0.12 eV per atom below measured enthalpies on average without the coupling, and 0.03 below with it.", "The hull is built from a list of measured and predicted phases of these elements, in the same method. Most of those were relaxed by a learned potential and then loosely by DFT, which in a few left the potential's cell as it was.", "In our tests the cohesive energies of 22 transition metals missed by 0.4 eV per atom on average, and a compound carries its elements' errors in proportion.", "Without spin–orbit coupling, which lowers free atoms of Tl, Pb, Bi and Po, the cohesive energy is too high.", "The states at the Fermi level are averaged over about 0.1 eV.", "The formation energy is relative to fcc Pd (ferromagnetic in r²SCAN+rVV10, unlike the real metal; the moments lower that metal by about 10 meV per Pd atom), grey Sn and rhombohedral Bi.", "Our list of phases has no other structure of this formula, so none was compared."], "structure": {"cell": {"a": 6.635}, "sites": [["Pd", "4a", 0, 0, 0], ["Sn", "4c", 0.25, 0.25, 0.25], ["Bi", "4d", 0.75, 0.75, 0.75]], "relaxed_in": "r²SCAN+rVV10", "before_relaxation": {"source": "a calculated one from the Alexandria database", "space_group": "F-43m", "cell": {"a": 6.716}, "sites": [["Pd", "4a", 0, 0, 0], ["Sn", "4c", 0.25, 0.25, 0.25], ["Bi", "4d", 0.75, 0.75, 0.75]]}}, "values": {"formation_energy_eV_per_atom": -0.23, "energy_above_hull_meV_per_atom": 125, "cohesive_energy_eV_per_atom": 3.72, "band_gap_eV": 0.0, "states_at_fermi_level_per_eV_per_atom": 0.63, "unenhanced_sommerfeld_coefficient_mJ_per_K2_per_mol_of_atoms": 1.48, "density_g_per_cm3": 9.87, "volume_Å3_per_atom": 24.34, "magnetic_order": "none", "formation_energy_with_spin_orbit_eV_per_atom": -0.201, "band_gap_with_spin_orbit_eV": 0.0, "states_at_fermi_level_with_spin_orbit_per_eV_per_atom": 0.6, "dimensions_of_bonding": 3, "is_polar": false, "nearest_neighbours_Å": {"Pd–Bi": 2.87, "Pd–Sn": 2.87}, "neighbours": {"Pd": "4 Sn at 2.87 Å and 4 Bi at 2.87 Å", "Sn": "4 Pd at 2.87 Å and 6 Bi at 3.32 Å", "Bi": "4 Pd at 2.87 Å and 6 Sn at 3.32 Å"}, "lowest_mixture_of_other_formulas": [{"formula": "PdSn", "space_group": "Pnma", "share_of_atoms": 0.667, "formation_energy_eV_per_atom": -0.533, "structure_is_from": "the Materials Project"}, {"formula": "Bi", "share_of_atoms": 0.333}], "energy_above_that_mixture_meV_per_atom": 125}, "notes_on_the_results": {"notes": ["No lower state came from starting with parallel or opposed spins."], "on_the_method": {"known_error": "On compounds with a large volume per atom in our tests, it missed measured formation enthalpies by 0.06 eV per atom and volumes by 1.7% on average. Its competing phases and elements may have used any of our builds. Put on one zero, their energies agreed within 0.13 meV per atom in nine of ten, but about one magnetic run in fifty ended in another state."}}, "run_times": {"relaxation_and_ground_state": ["The learned potential PET-MAD, first guess at the structure, which DFT may not use (3 atoms): 9 s on 4 vCPUs (Intel Xeon).", "r²SCAN+rVV10 single point, 8 runs: from 4 s (3 atoms, 8×8×8 k-mesh, light settings) to 10 s (6 atoms, 216 k-points, spin-polarised, light settings) on 4 vCPUs (AMD EPYC), summing to 51 s.", "r²SCAN+rVV10 relaxation, 2 runs (3 atoms, 4 steps): 8 s (8×8×8 k-mesh) and 11 s (14×14×14 k-mesh) on 4 vCPUs (AMD EPYC).", "r²SCAN+rVV10 single point with band energies (3 atoms, 9×9×9 k-mesh, bands at 108 k-points): 7 s on 4 vCPUs (AMD EPYC).", "r²SCAN+rVV10 single point with density of states (3 atoms, 12×12×12 k-mesh): 10 s on 4 vCPUs (AMD EPYC).", "r²SCAN+rVV10+SOC single point with density of states (3 atoms, 12×12×12 k-mesh): 10 s on 16 vCPUs (AMD EPYC).", "Together these used 9.1 vCPU-minutes."]}}